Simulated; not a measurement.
{"formula": "YV2Co10", "space_group": "Immm", "property": "electric field gradients and quadrupole couplings", "method": {"name": "r²SCAN", "program": "dft", "known_error": "In our tests on 74 crystals, none a known magnet or with a U, 83 quadrupole couplings lay typically 10% from the measured ones, but small ones can be far off, and in four salts with nearly degenerate d orbitals Fe's Mössbauer splittings were mostly 1.6 to 3 times too large."}, "notes": ["The gradients are for atoms at rest. Vzz is the tensor's principal value of largest size. A coupling is the size of eQVzz/h, for the isotope's tabulated quadrupole moment Q (Stone, IAEA, INDC(NDS)-0833, 2021). A site's number counts its element's sites in the structure's order.", "The gradients are those of the magnetic state, whose order, uneven filling of the orbitals or slight distortion can give a site a gradient or an asymmetry that the structure's symmetry forbids. Where it makes a site's atoms differ, the largest is given. An NQR line leaves out the hyperfine field of that order, which would split it.", "The remaining notes are on the crystal's structure and ground state.", "r²SCAN puts the magnetic metals Cr, Fe and Co too low in energy beside many of their compounds, so one that has been made can seem unstable, most of all where that element is among its competing phases.", "r²SCAN can give a metal moments that are too large, or that the real one lacks, and can choose the wrong order."], "caution": "Some of these results are doubtful; see the notes after them.", "structure": {"cell": {"a": 4.637, "b": 8.352, "c": 8.281}, "sites": [["Y", "2a", 0, 0, 0], ["V", "4i", 0, 0, 0.3653], ["Co", "4g", 0, 0.3601, 0], ["Co", "4h", 0, 0.2776, 0.5], ["Co", "4j", 0.5, 0, 0.2243], ["Co", "8k", 0.25, 0.25, 0.25]], "relaxed_in": "r²SCAN", "starting_structure": "a calculated one from the Materials Project"}, "values": {"sites": {"Y": {"Vzz_1e21_V_per_m2": 2.46, "asymmetry": 0.53}, "V": {"Vzz_1e21_V_per_m2": -1.67, "asymmetry": 0.61, "Vzz_axis": "along b", "isotope": "51V", "quadrupole_coupling_size_MHz": 2.1, "highest_NQR_line_MHz": 0.433}, "Co1": {"Vzz_1e21_V_per_m2": 5.05, "asymmetry": 0.38, "isotope": "59Co", "quadrupole_coupling_size_MHz": 51.3, "highest_NQR_line_MHz": 10.8}, "Co2": {"Vzz_1e21_V_per_m2": -4.85, "asymmetry": 0.04, "isotope": "59Co", "quadrupole_coupling_size_MHz": 49.3, "highest_NQR_line_MHz": 10.6}, "Co3": {"Vzz_1e21_V_per_m2": 1.83, "asymmetry": 0.9, "isotope": "59Co", "quadrupole_coupling_size_MHz": 18.5, "highest_NQR_line_MHz": 3.62}, "Co4": {"Vzz_1e21_V_per_m2": -6.21, "asymmetry": 0.79, "isotope": "59Co", "quadrupole_coupling_size_MHz": 63.0, "highest_NQR_line_MHz": 12.6}}}, "ground_state": {"method": "r²SCAN", "program": "dft", "energy_above_hull_meV_per_atom": 50, "magnetic_order": "ferrimagnetic"}, "notes_on_the_results": {"notes": ["By Löwdin's projections, V's d orbitals hold 4.04 electrons, and dxy + dx²−y² − (dxz + dyz)/2 − dz² is +0.18, with z along the axis of Vzz. These counts move charge from anions to cations, so they compare only between sites with like neighbours, and to about 0.03 electron. A positive imbalance makes Vzz more positive, but uneven p orbitals, which aren't counted, often outweigh it.", "At Y, Co1, Co2, Co3 and Co4, a coarser mesh of k-points may change the gradient by up to a quarter, or by 0.04 × 10²¹ V/m² where it is small.", "Where the asymmetry is near 1, Vzz's sign and axis say little."]}, "run_times": {"this_property": ["r²SCAN single point with electric field gradients, 2 runs (13 atoms, spin-polarised): 91 s (1,215 k-points) and 93 s (540 k-points) on 16 vCPUs.", "r²SCAN single point (13 atoms, 540 k-points, spin-polarised): 50 s on 16 vCPUs (AMD EPYC).", "Together these used 62 vCPU-minutes."]}}